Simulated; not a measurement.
{"formula": "NaBi2USe6", "space_group": "R3", "property": "Bader charges", "method": {"name": "r²SCAN+rVV10, with Bader's analysis of the density", "program": "our DFT code", "known_error": "In our tests on over 100 crystals, our DFT code's and VASP's mean charges of an element differed by 0.01 e in the median, and by about 0.3 e at most, in perchlorates, where our DFT code's match a calculation with all the electrons."}, "notes": ["A Bader charge is not an oxidation state: in a salt it's usually smaller, and in an alloy it also counts how the atoms share the space.", "Our own script averages the atoms' charges, and gives any maximum of the density on a bond between two like atoms of a non-metal or metalloid to those atoms.", "The values leave out spin–orbit coupling.", "The remaining notes are on the crystal's structure and ground state.", "A partly filled 5f shell has several states in r²SCAN, and a calculation can end in one that is up to 0.1 eV per atom above the lowest, with another gap and another ranking of the magnetic orders.", "The ground state's moments on uranium are the spins alone, without the orbital moments that spin–orbit coupling brings. The real moments on uranium, and their order, may be quite different, or they may vanish.", "r²SCAN puts the filled 5f levels of uranium too high and the empty ones too low, so the real gap may be much wider than r²SCAN's.", "The ground state's two gaps alone don't show whether spin–orbit coupling has inverted the bands.", "With spin–orbit coupling a gap in r²SCAN+rVV10 is usually too narrow, unless the bands are inverted, so it needn't be nearer the real one than the gap without.", "r²SCAN+rVV10 can choose the wrong magnetic order, or give one to a crystal that really has none."], "caution": "The crystal's structure or ground state is in some doubt; see the notes after the results.", "structure": {"cell": {"a": 7.245, "c": 19.407}, "sites": [["Na", "3a", 0, 0, 0], ["Bi", "3a", 0, 0, 0.1941], ["Bi", "3a", 0, 0, 0.7007], ["U", "3a", 0, 0, 0.5085], ["Se", "9b", 0.0037, 0.7033, 0.5972], ["Se", "9b", 0.03, 0.332, 0.0992]], "relaxed_in": "r²SCAN+rVV10", "starting_structure": "a calculated one from the Alexandria database"}, "values": {"mean_charges_e": {"Na": 0.85, "Bi": 1.21, "U": 2.0, "Se": -0.88}, "mean_basin_volumes_Å3": {"Na": 9.3, "Bi": 24.6, "U": 19.8, "Se": 35.9}}, "ground_state": {"method": "r²SCAN+rVV10", "program": "our DFT code", "energy_above_hull_meV_per_atom": 70, "magnetic_order": "ferromagnetic", "kind_of_order_is_decided_in_this_method": false}, "notes_on_the_results": {"notes": ["The remaining notes are on the crystal's structure and ground state.", "The magnetic order is undecided, since the lowest states are too close to rank with confidence. The spins lie 7.2 Å or more apart and hardly couple, so they would be paramagnetic at all but the lowest temperatures."]}, "run_times": {"this_property": ["Our DFT code, r²SCAN+rVV10 single point with Bader charges (10 atoms, 150 k-points, spin-polarised): 74 s on 16 vCPUs (Intel Xeon)."]}}